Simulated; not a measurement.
{"formula": "K3DyOs2O9", "space_group": "P-3m1", "property": "magnetic ground state among collinear orders", "method": {"name": "r²SCAN", "program": "our DFT code", "known_error": "On oxides and halides that come out as metals without a U in our tests, it told rightly whether a magnet has a net moment or is an antiferromagnet in 25 of 44, and gave moments to 32 of 38 that have no magnetic order. Its competing phases and elements may have used any of our builds. Put on one zero, their energies agreed within 0.13 meV per atom in nine of ten, but about one magnetic run in fifty ended in another state."}, "notes": ["The moments are spins alone, and a site's is that within a sphere whose radius is about 0.4 of its atom's shortest bond.", "The values with spin–orbit coupling rest on a further run, with no atom moved and the spins started along c. All the others leave it out. That run, and the one without it on the same k-points, are VASP's in r²SCAN, since our DFT code can't add it with our PAW files that hold 4f electrons in the core. VASP's hold them there too.", "Dy is calculated as trivalent, with its 4f electrons held in the core, so their moment and levels are left out. Its PAW file is pslibrary's, regenerated with an added f projector that was set by agreement with VASP.", "Without a U, r²SCAN can turn an insulating oxide or halide with moments into a metal.", "The ground state's values with spin–orbit coupling are our DFT code's without it, plus the changes that VASP finds in r²SCAN, since our DFT code can't add it with our PAW files that hold 4f electrons in the core.", "r²SCAN can give a metal moments that are too large, or that the real one lacks, and can choose the wrong order."], "caution": "Some of these results are doubtful; see the notes after them.", "structure": {"cell": {"a": 5.669, "c": 7.033}, "sites": [["K", "1a", 0, 0, 0], ["K", "2d", "1/3", "2/3", 0.3355], ["Dy", "1b", 0, 0, 0.5], ["Os", "2d", "1/3", "2/3", 0.8467], ["O", "3e", 0.5, 0, 0], ["O", "6i", 0.1789, 0.8211, 0.6918]], "relaxed_in": "r²SCAN", "starting_structure": "a calculated one from the Alexandria database"}, "values": {"magnetic_order_without_4f_moments": "antiferromagnetic", "kind_of_order_is_decided_in_this_method": false, "net_moment_without_4f_moments_μB_per_formula_unit": 0.0, "site_moments_without_4f_moments_μB": {"Os": [0.25, -0.25]}, "with_spin_orbit": {"sizes_of_spin_moments_without_4f_moments_μB": {"Os": 0.31}}, "without_it_on_the_same_k_points": {"sizes_of_spin_moments_without_4f_moments_μB": {"Os": 0.34}}, "list_of_orders": [{"order": "the ground state's order (spins opposed in all of the Os–Os pairs at 3.91 Å and none at 5.88 Å)", "energy_meV_per_magnetic_atom": -4.2}, {"order": "spins opposed in all of the Os–Os pairs at 3.91 Å and all at 5.88 Å", "energy_meV_per_magnetic_atom": -2.0}, {"order": "no moments", "energy_meV_per_magnetic_atom": 0}]}, "ground_state": {"method": "r²SCAN", "program": "our DFT code", "energy_above_hull_meV_per_atom": 0}, "notes_on_the_results": {"notes": ["By their coarse meshes of k-points, the list's energies can be several meV off.", "The magnetic order is undecided, since the lowest states are too close to rank with confidence. The values are for one of them. Spins are opposed in all of the Os–Os pairs at 3.92 Å and in none at 5.67 Å. The spins form (001) layers 2.2 to 4.9 Å apart, two up and two down. The pairs that O bridges at over 140° are Os–O–Os at 3.92 Å (180°), all opposed.", "This is the lowest state found from nine collinear starts. The list's distances and energies, per Os, are from rougher runs with fewer k-points, on the structure relaxed from parallel spins. With the two compared states relaxed and with the full k-points, this state lies 1.7 meV per Os below the state without moments."]}}